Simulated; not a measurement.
{"formula": "SrSbF5", "space_group": "Pbcm", "property": "relaxed structure and formation energy", "method": {"name": "r²SCAN", "program": "dft", "known_error": "On oxides and halides in our tests, it missed measured formation enthalpies by 0.07 eV per atom and volumes by 1% on average. Its competing phases and elements may have used any of our builds. Put on one zero, their energies agreed within 0.13 meV per atom in nine of ten, but about one magnetic run in fifty ended in another state."}, "notes": ["A learned potential took the relaxation's first steps, and DFT finished it. No distortion of lower symmetry was looked for, except any that an order of spins or orbitals brings, so the crystal may be unstable against one.", "The values with spin–orbit coupling rest on a further run, with no atom moved. All the others leave it out.", "The hull is built from a list of measured and predicted phases of these elements, in the same method. Most of those were relaxed by a learned potential and then loosely by DFT, which in a few left the potential's cell as it was.", "A label such as F1 counts that element's sites, in the structure's order.", "The formation energy is relative to fcc Sr (ferromagnetic in r²SCAN, unlike the real metal; the moments lower that metal by about 8 meV per Sr atom), rhombohedral Sb and F₂ molecules.", "The gap of a halide in r²SCAN is typically 25 to 35% too narrow, by our tests."], "structure": {"cell": {"a": 4.403, "b": 8.801, "c": 11.179}, "sites": [["Sr", "4c", 0.013, 0.25, 0], ["Sb", "4d", 0.3922, 0.0541, 0.25], ["F", "4d", 0.0764, 0.2146, 0.25], ["F", "8e", 0.0897, 0.5117, 0.6129], ["F", "8e", 0.4743, 0.703, 0.1119]], "relaxed_in": "r²SCAN", "before_relaxation": {"source": "a measured one from the Crystallography Open Database", "space_group": "Pbcm", "cell": {"a": 4.378, "b": 8.853, "c": 11.233}, "sites": [["Sr", "4c", 0.0084, 0.25, 0], ["Sb", "4d", 0.389, 0.0537, 0.25], ["F", "4d", 0.0758, 0.2124, 0.25], ["F", "8e", 0.0878, 0.513, 0.614], ["F", "8e", 0.4793, 0.7011, 0.1118]]}}, "values": {"formation_energy_eV_per_atom": -3.268, "energy_above_hull_meV_per_atom": 0, "cohesive_energy_eV_per_atom": 4.52, "band_gap_eV": 5.32, "gap_is_direct": false, "least_direct_gap_eV": 5.46, "density_g_per_cm3": 4.67, "volume_Å3_per_atom": 15.47, "magnetic_order": "none", "formation_energy_with_spin_orbit_eV_per_atom": -3.261, "band_gap_with_spin_orbit_eV": 5.28, "least_direct_gap_with_spin_orbit_eV": 5.42, "dimensions_of_bonding": 3, "is_polar": false, "nearest_neighbours_Å": {"Sb–F": 1.98, "Sr–F": 2.49}, "neighbours": {"Sr": "10 F at 2.49 to 2.83 Å", "Sb": "5 F (1 at 1.98 and 4 at 2.11 Å)", "F1": "1 Sb at 1.98 Å and 2 Sr at 2.83 Å", "F2": "1 Sb at 2.11 Å and 2 Sr at 2.49 and 2.65 Å", "F3": "1 Sb at 2.11 Å and 2 Sr at 2.52 and 2.61 Å"}, "shortest_distances_of_other_pairs_Å": {"Sr–Sb": 3.68}, "lowest_mixture_of_other_formulas": [{"formula": "SbF3", "space_group": "Ama2", "share_of_atoms": 0.571, "formation_energy_eV_per_atom": -2.482, "structure_is_from": "the Materials Project"}, {"formula": "SrF2", "space_group": "Fm-3m", "share_of_atoms": 0.429, "formation_energy_eV_per_atom": -4.24, "structure_is_from": "the Materials Project"}], "energy_above_that_mixture_meV_per_atom": -32}, "measured": ["Measured at an unlisted temperature: a = 4.378 Å, b = 8.853 Å and c = 11.233 Å (Gravereau et al., Acta Crystallographica C, 1990; COD 9007853). The relaxed volume is 0.5% smaller. In the measured cell, the relaxed fractional coordinates put every atom within 0.03 Å of its measured place.", "Measured: volume 15.55 Å³/atom (diffraction)."], "notes_on_the_results": {"notes": ["Through its 10 F, Sr shares faces with 2 Sb, edges with 4 Sr, and corners with 2 Sr and 4 Sb. Through its 5 F, Sb shares faces with 2 Sr, and corners with 4 Sr.", "Learned potentials relaxed some other structures of this formula and put them higher, and DFT didn't calculate them, so one may still be lower. The nearest are in space groups P2_1/c and Cc, and are estimated to lie about 20 and 100 meV per atom higher.", "The relaxed crystal is itself among the listed phases, one from the Materials Project, and the Materials Project or the COD lists a sample in its space group.", "No moments survive from a start with parallel spins.", "The band gap is indirect, from the zone-boundary point k = (0.5, 0, 0) to Γ. The least direct gap lies at the zone-boundary point k = (0.5, 0, 0). Here k is in the reciprocal axes of the conventional cell."]}, "run_times": {"relaxation_and_ground_state": ["r²SCAN single point, 2 runs (28 atoms): 11 s (16 k-points) and 28 s (30 k-points, spin-polarised) on 4 vCPUs (AMD EPYC).", "r²SCAN single point (28 atoms, 108 k-points): 11 s on 16 vCPUs (AMD EPYC).", "r²SCAN relaxation (28 atoms, 30 k-points, 6 steps): 8 s on 16 vCPUs (AMD EPYC).", "r²SCAN single point with band energies, 2 runs (28 atoms, 24 k-points): 13 s (bands at 27 k-points) and 16 s (bands at 54 k-points) on 16 vCPUs (AMD EPYC).", "r²SCAN+SOC single point with band energies (28 atoms, 16 k-points, bands at 11 k-points): 20 s on 16 vCPUs (AMD EPYC).", "Together these used 21 vCPU-minutes."]}}